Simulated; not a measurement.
{"formula": "K3FeSe3", "space_group": "P2_1/c", "property": "Bader charges", "method": {"name": "r²SCAN+rVV10, with Bader's analysis of the density", "program": "our DFT code", "known_error": "In our tests on over 100 crystals, our DFT code's and VASP's mean charges of an element differed by 0.01 e in the median, and by about 0.3 e at most, in perchlorates, where our DFT code's match a calculation with all the electrons."}, "notes": ["Sites are numbered by element in the order of the structure's list, and are given only where an element's atoms differ by 0.05 e or more.", "A Bader charge is not an oxidation state: in a salt it's usually smaller, and in an alloy it also counts how the atoms share the space.", "Our own script averages the atoms' charges, and gives any maximum of the density on a bond between two like atoms of a non-metal or metalloid to those atoms.", "The remaining notes are on the crystal's structure and ground state.", "Without a U, the gap in r²SCAN+rVV10 of a compound with moments on an open d shell can be several times too narrow.", "r²SCAN+rVV10 can choose the wrong magnetic order, or give one to a crystal that really has none."], "values": {"mean_charges_e": {"K": 0.8, "Fe": 1.01, "Se": -1.14}, "charges_of_unlike_sites_e": {"Se1": -1.21, "Se2": -1.02, "Se3": -1.18}, "mean_basin_volumes_Å3": {"K": 22.6, "Fe": 13.1, "Se": 42.7}}, "structure": {"cell": {"a": 7.99, "b": 12.691, "c": 10.376, "beta": 127.42}, "sites": [["K", "4e", 0.1197, 0.1282, 0.4791], ["K", "4e", 0.149, 0.0786, 0.8948], ["K", "4e", 0.3771, 0.6871, 0.5833], ["Fe", "4e", 0.4377, 0.0581, 0.346], ["Se", "4e", 0.1413, 0.1723, 0.1874], ["Se", "4e", 0.3475, 0.6157, 0.8748], ["Se", "4e", 0.3725, 0.5531, 0.2615]], "relaxed_in": "r²SCAN+rVV10", "starting_structure": "a measured one from the Crystallography Open Database"}, "ground_state": {"method": "r²SCAN+rVV10", "program": "our DFT code", "energy_above_hull_meV_per_atom": 0, "magnetic_order": "antiferromagnetic"}, "run_times": {"this_property": ["Our DFT code, r²SCAN+rVV10 single point with Bader charges (56 atoms, 36 k-points, spin-polarised): 9.3 min on 16 vCPUs (AMD EPYC)."]}}